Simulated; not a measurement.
{"series": "Pt(cyclo[C(CH2)CHCHCHCH])(CH3)3*, on the clean faces of conductors", "what_changes": "the face", "about": "These values are gathered from the members' own records, and the series may have further members that aren't given here. A pair of members is compared in the methods that have both. The methods disagree on it if two put it in opposite orders, each by more than any stated margin, and it's otherwise too close to tell if one is within that margin. Signs are counted likewise. A percentage is null where the mean size is within the margin. Agreement between methods doesn't show that they're right.", "quantities": [{"quantity": "the energy of Pt(solid) + 9 CH4(g) → Pt(cyclo[C(CH2)CHCHCHCH])(CH3)3* + 10.5 H2(g), in eV", "methods_and_checks": ["Plane-wave PAW DFT. rev-vdW-DF2 made the structures and vibrations, from starts that learned potentials proposed, and r²SCAN+rVV10, optB88-vdW and RPBE are single points on those structures. optB88-vdW is close kin to rev-vdW-DF2, so their agreement shows little, and RPBE has no dispersion, so it binds large fragments too weakly. A star marks what is adsorbed. Each fragment is alone in its cell on a clean face, where a film that grows is crowded and rough. Energies are electronic, with no zero-point energy unless they say so. Against 9 binding energies of H, O and small molecules on Ru, Rh and Ir, derived from measurements, the mean absolute error was 0.33 eV (29% of the mean size) in rev-vdW-DF2, 0.49 (43%) in r²SCAN+rVV10, 0.33 (29%) in optB88-vdW and 0.29 (25%) in RPBE. In rev-vdW-DF2, all of them were too strong. RPBE's error is mostly that of NH₃ and two alkanes, which it binds too weakly or not at all. In rev-vdW-DF2, 7 differences between them of over 0.2 eV (0.61 on average) were 25% off, and 100% had the right sign. So rev-vdW-DF2 missed our pass mark (0.2 eV and 25%, with differences under 50% off and 85% right in sign). Trends between faces are barely tested. No measured case had a halogen, a precursor or a large ligand, or was on Mo or a compound. In all 26 whole reactions that were checked against tabulated enthalpies (of metal halides, carbonyls and RuO₄), all four methods put the way from the gaseous precursor to the film too far uphill, by a mean 1.6 to 1.9 eV a molecule (47% to 57% of the mean size). Their spread doesn't show this error, and how it's shared among the steps is unknown."], "members": [{"member": "Pt(111)", "note": "It has a ring that lies on the slab, and holds its Pt by only one carbon, so it's well on the way to splitting.", "rev-vdW-DF2": 7.42, "r²SCAN+rVV10": 7.86, "optB88-vdW": 7.42, "RPBE": 11.06}, {"member": "PtSi(011)", "note": "It has a pose 0.97 eV lower in rev-vdW-DF2 that counts as broken, though its Pt–C distance is only 2.72 Å, so its energy depends on where a bond is taken to end. In DFT 2 of its 6 starts didn't stay whole, and the lowest of those became Pt(CH3)3* + cyclo[C(CH2)CHCHCHCH]*, so this minimum may be a high and short-lived one, whose energy is no guide to how strongly the face binds it.", "rev-vdW-DF2": 8.54, "r²SCAN+rVV10": 9.21, "optB88-vdW": 8.46, "RPBE": 10.65}], "agreement": {"margin": 0.05, "all methods but RPBE": {"on_each_member's_sign": {"agree": 2, "disagree": 0}, "on_each_pair's_order": {"agree": 1, "disagree": 0}}, "all methods": {"on_each_member's_sign": {"agree": 2, "disagree": 0}, "on_each_pair's_order": {"agree": 0, "disagree": 1}}, "r²SCAN+rVV10 against rev-vdW-DF2": {"on_each_member's_sign": {"agree": 2, "disagree": 0}, "on_each_pair's_order": {"agree": 1, "disagree": 0}, "mean_difference": 0.555, "mean_absolute_difference_as_percent_of_the_mean_size": 7.0, "mean_absolute_difference_in_changes_between_members_as_percent_of_their_mean_size": 20.5}, "optB88-vdW against rev-vdW-DF2": {"on_each_member's_sign": {"agree": 2, "disagree": 0}, "on_each_pair's_order": {"agree": 1, "disagree": 0}, "mean_difference": -0.04, "mean_absolute_difference_as_percent_of_the_mean_size": 0.5, "mean_absolute_difference_in_changes_between_members_as_percent_of_their_mean_size": 7.1}, "RPBE against rev-vdW-DF2": {"on_each_member's_sign": {"agree": 2, "disagree": 0}, "on_each_pair's_order": {"agree": 0, "disagree": 1}, "mean_difference": 2.88, "mean_absolute_difference_as_percent_of_the_mean_size": 36.0, "mean_absolute_difference_in_changes_between_members_as_percent_of_their_mean_size": 136.6}}}]}